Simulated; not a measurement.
{"formula": "Ra4SbBr4", "space_group": "C2/m", "property": "relaxed structure and formation energy", "method": {"name": "r²SCAN+rVV10", "program": "dft", "known_error": "On compounds with a large volume per atom in our tests, it missed measured formation enthalpies by 0.06 eV per atom and volumes by 1.7% on average."}, "notes": ["A learned potential took the relaxation's first steps, and DFT finished it. No distortion of lower symmetry was looked for, except any that an order of spins or orbitals brings, so the crystal may be unstable against one.", "The values with spin–orbit coupling rest on a further run, with no atom moved. All the others leave it out.", "The hull is built from a list of measured and predicted phases of these elements, in the same method. Most of those were relaxed by a learned potential and then loosely by DFT, which in a few left the potential's cell as it was.", "The states at the Fermi level are averaged over about 0.1 eV.", "A label such as Ra1 counts that element's sites, in the structure's order.", "The formation energy is relative to bcc Ra, rhombohedral Sb and solid Br₂.", "Our list of phases has no other structure of this formula, so none was compared.", "Nearly all the compounds of Ra from which the hull is built are copies of like elements' compounds, so a missing competing phase is likelier than usual.", "Radium has no stable isotope, so this crystal is radioactive."], "values": {"formation_energy_eV_per_atom": -1.908, "energy_above_hull_meV_per_atom": 100, "cohesive_energy_eV_per_atom": 3.62, "band_gap_eV": 0.0, "states_at_fermi_level_per_eV_per_atom": 0.43, "unenhanced_sommerfeld_coefficient_mJ_per_K2_per_mol_of_atoms": 1.02, "density_g_per_cm3": 5.38, "volume_Å3_per_atom": 46.16, "magnetic_order": "none", "formation_energy_with_spin_orbit_eV_per_atom": -1.904, "band_gap_with_spin_orbit_eV": 0.0, "states_at_fermi_level_with_spin_orbit_per_eV_per_atom": 0.44, "dimensions_of_bonding": 3, "is_polar": false, "nearest_neighbours_Å": {"Ra–Br": 3.39, "Ra–Sb": 3.44}, "neighbours": {"Ra1": "5 Br (2 at 3.39, 1 at 3.40 and 2 at 3.41 Å) and 1 Sb at 3.44 Å", "Ra2": "4 Br (1 at 3.41, 1 at 3.53 and 2 at 3.54 Å) and 2 Sb at 3.48 Å [RaBr₄, with angles of 86, 91, 97 and 176°]", "Sb": "6 Ra (2 at 3.44 and 4 at 3.48 Å) [octahedron]", "Br1": "5 Ra (2 at 3.41, 1 at 3.53 and 2 at 3.54 Å)", "Br2": "4 Ra (2 at 3.39, 1 at 3.40 and 1 at 3.41 Å)"}, "lowest_mixture_of_other_formulas": [{"formula": "RaBr2", "space_group": "Pnma", "share_of_atoms": 0.633, "formation_energy_eV_per_atom": -2.511, "structure_is_by_analogy": true}, {"formula": "Ra8Sb5Br", "space_group": "I-4", "share_of_atoms": 0.311, "formation_energy_eV_per_atom": -1.343, "structure_is_by_analogy": true}, {"formula": "Ra", "share_of_atoms": 0.056}], "energy_above_that_mixture_meV_per_atom": 100}, "structure": {"cell": {"a": 15.51, "b": 5.037, "c": 12.561, "beta": 122.14}, "sites": [["Ra", "4i", 0.2145, 0, 0.2983], ["Ra", "4i", 0.4001, 0, 0.0939], ["Sb", "2a", 0, 0, 0], ["Br", "4i", 0.1846, 0, 0.7844], ["Br", "4i", 0.3816, 0, 0.6152]], "relaxed_in": "r²SCAN+rVV10", "before_relaxation": {"source": "a guess, made by putting other elements into another crystal's structure, with its cell estimated from like compounds, by learned potentials and a fit to DFT's volumes", "space_group": "C2/m", "cell": {"a": 16.24, "b": 5.006, "c": 12.372, "beta": 121.07}, "sites": [["Ra", "4i", 0.2068, 0, 0.2994], ["Ra", "4i", 0.4039, 0, 0.0985], ["Sb", "2a", 0, 0, 0], ["Br", "4i", 0.1972, 0, 0.7948], ["Br", "4i", 0.3854, 0, 0.6107]]}}, "notes_on_the_results": {"notes": ["Through its 5 Br, Ra1 shares edges with 5 Ra, and corners with 7 Ra (Ra–Br–Ra 91 to 174°). Through its 4 Br, Ra2 shares edges with 3 Ra, and corners with 9 Ra (Ra–Br–Ra 91 to 174°). That count leaves out Sb.", "The relaxed crystal is itself among the listed phases, one built by analogy with a form of Ba₄SbBr₄.", "No moments survive from a start with parallel spins. The first, coarse run had moments, which died in the relaxation."]}, "run_times": {"relaxation_and_ground_state": ["The learned potential PET-MAD, first guess at the structure, which DFT may not use (9 atoms): 13 s on 4 vCPUs (Intel Xeon).", "r²SCAN+rVV10 single point (9 atoms, 24 k-points, spin-polarised): 1.9 min on 4 vCPUs (Intel Xeon).", "r²SCAN+rVV10 single point, 2 runs (9 atoms, 108 k-points, light settings): 20 s and 33 s (spin-polarised) on 16 vCPUs (Intel Xeon).", "r²SCAN+rVV10 relaxation, 2 runs (9 atoms): 2.4 min (240 k-points, 6 steps) and 10 min (108 k-points, spin-polarised, 19 steps) on 16 vCPUs (Intel Xeon).", "r²SCAN+rVV10 single point with band energies (9 atoms, 108 k-points, bands at 178 k-points): 77 s on 16 vCPUs (Intel Xeon).", "r²SCAN+rVV10 single point with density of states (9 atoms, 60 k-points, 480-point k-mesh for the density of states): 42 s on 16 vCPUs (Intel Xeon).", "r²SCAN+rVV10+SOC single point with density of states (9 atoms, 60 k-points, 480-point k-mesh for the density of states): 5.7 min on 16 vCPUs (Intel Xeon).", "Together these used 5.7 vCPU-hours."]}}